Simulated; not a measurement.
{"step": "AlH2(N(CH3)3)* → AlH2* + N(CH3)3*", "face": "η₂-CuAl(001)", "about": "Part of a network of reactions for the thermal atomic layer deposition of CuAl on itself. The slab was cut from the crystal at rev-vdW-DF2's lattice (a = 12.064, b = 4.085, c = 6.914 Å), and is 11.3 Å thick, with its lowest 70% of atoms held and Al and Cu outermost. That cell is monoclinic, with β = 124.9°. In rev-vdW-DF2 it had the lowest surface energy of 43 endings of 6 low-index faces that aren't polar, each in its smallest cell, at chemical potentials midway between those of the film's equilibria with its two neighbouring solids. In rev-vdW-DF2's tests of this slab with Cl, CO and an adatom, a finer k-mesh than the energies' moved an energy of adsorption by up to 0.02 eV (1.6%), a wider cell (where the site was the same) by 0.01 eV (1.1%), and more held layers by 0.05 eV (3.6%), where the percentages are of those energies' mean size. The film is taken to be this form of the crystal, though it may grow in another, or be amorphous.", "method": "Plane-wave PAW DFT in our DFT code. rev-vdW-DF2 made the structures and vibrations, from starts that learned potentials proposed, and r²SCAN+rVV10, optB88-vdW and RPBE are single points on those structures. optB88-vdW is close kin to rev-vdW-DF2, so their agreement shows little, and RPBE has no dispersion, so it binds large fragments too weakly. A star marks what is adsorbed. Each fragment is alone in its cell on a clean face, where a film that grows is crowded and rough. Energies are electronic, with no zero-point energy unless they say so. The slab is Al60Cu55, with its lowest 80 atoms held, in a cell of 1.23 nm² by 30 Å, with a dipole correction. Its k-mesh is 2×2 shifted for structures and 3×3 shifted for energies, which are extrapolated from a Gaussian smearing of 0.2 eV. Each energy had a search for lower electronic states. rev-vdW-DF2's also tested for a magnet, and the other methods have spin only where it found one. Wavenumbers are with the slab held still, so by the reduced mass the stretch of a bond to one of its atoms is too low, by up to about half where that atom is much the lighter. Reactants and products are each at their lowest found, and apart, from runs that aren't among those timed here. Atoms count as bonded within 1.22 times the sum of their covalent radii plus 0.1 Å, and hollows of different stacking aren't told apart.", "search": "The learned potential PET-MAD began 18 scans and 40 guesses with the bonds half made, and refined the lowest, which it also tried at 24 other places. Another learned potential climbed from 32 copies of the lowest tops. DFT tried 2 of the lowest paths, and a lower one may exist. Moves between sites and conformers are taken to be faster than the step. One calculator jumped between all these structures, which is the likely cause of any warning on its trajectory's energy.", "known_errors": ["Against 15 barriers of small molecules on Ru, Rh, Ir and NiAl, derived from measurements (three are those of functionals that match molecular beams, one of them RPBE), the mean absolute error was 0.41 eV (46% of the mean size) in rev-vdW-DF2, 0.50 (55%) in r²SCAN+rVV10, 0.35 (39%) in optB88-vdW and 0.16 (18%) in RPBE. On average rev-vdW-DF2 put the 7 from the gas 0.56 eV (77%) too low, the 5 splittings on the surface 0.29 eV (31%) too low and the 3 recombinations 0.28 eV (22%) too high. In rev-vdW-DF2, 29 differences between them of over 0.2 eV (0.87 on average) were 58% off, and 86% had the right sign. So rev-vdW-DF2 missed our pass mark (0.2 eV and 25%, with differences under 50% off and 85% right in sign). RPBE met it. Trends between faces are barely tested. No measured case had a halogen, a precursor or a large ligand, or was on Mo or a silicide.", "In all 26 whole reactions that were checked against tabulated enthalpies (of metal halides, carbonyls and RuO₄), all four methods put the way from the gaseous precursor to the film too far uphill, by a mean 1.6 to 1.9 eV a molecule (47% to 57% of the mean size). Their spread doesn't show this error, and how it's shared among the steps is unknown.", "A random 162 steps were searched again on PET-MAD alone, about three times as hard and from another seed. In rev-vdW-DF2 its top was over 0.1 eV lower (about 14% of a typical barrier) in 24, and that much higher in 11. Only 10 of the lower ones were converged saddles that lead to the products, and those were at most 0.5 eV lower.", "As a test of the program alone, VASP made r²SCAN+rVV10 single points on the same structures for 1099 steps of smaller fragments without spin. Its barriers differed from our DFT code's by a mean 0.004 eV (0.6% of their mean size), and by at most 0.03."], "outcome": "The top is a saddle that was converged on DFT's forces, with a negative curvature along its mode. DFT relaxations from its two sides gave the structures before and after it. Those could stop at 0.05 eV/Å, so either may be a shelf and no true minimum.", "top_above_the_reactants_eV": {"rev-vdW-DF2": 0.81, "r²SCAN+rVV10": 0.96, "optB88-vdW": 0.81, "RPBE": 0.7, "range": "0.26 eV, 32% of their mean size (0.15 eV without RPBE)"}, "reaction_energy_eV": {"rev-vdW-DF2": 0.0, "r²SCAN+rVV10": 0.0, "optB88-vdW": 0.0, "RPBE": 0.15, "range": "0.15 eV, of values near zero (0.00 eV without RPBE)", "signs": "too near zero to tell"}, "rates": {"about": "By transition-state theory, at kT/h over the highest in free energy of the top and the two sides, with no tunnelling, diffusion or count of equivalent paths. Where two fragments meet, a constant is per site, and is to be multiplied by both coverages. The adsorbate's atoms vibrate harmonically on a rigid slab, with imaginary modes and those under 50 cm⁻¹ raised to that, which understates the entropy of what is loosely bound.", "°C": [200, 300, 400], "forward": {"rev-vdW-DF2_zero_point_change_to_the_top_eV": -0.09, "rev-vdW-DF2_prefactor_over_the_top_at_300_°C_per_s": "3.2e+13", "log10_rate_constant_per_s": {"rev-vdW-DF2": [5.8, 7.2, 8.2], "r²SCAN+rVV10": [4.2, 5.9, 7.1], "optB88-vdW": [5.8, 7.2, 8.2], "RPBE": [6.9, 8.2, 9.0], "range": [2.7, 2.3, 1.9], "range_without_RPBE": [1.6, 1.3, 1.1]}}, "backward": {"rev-vdW-DF2_zero_point_change_to_the_top_eV": -0.05, "rev-vdW-DF2_prefactor_over_the_top_at_300_°C_per_s": "3.2e+13", "log10_rate_constant_per_s": {"rev-vdW-DF2": [5.4, 6.8, 7.9], "r²SCAN+rVV10": [3.8, 5.5, 6.8], "optB88-vdW": [5.5, 6.9, 7.9], "RPBE": [8.1, 9.1, 9.8], "range": [4.3, 3.6, 3.0], "range_without_RPBE": [1.7, 1.4, 1.1]}}}, "in_rev-vdW-DF2": {"apart": {"AlH2(N(CH3)3)*": "Al to 3 Al and 2 Cu; H to 1 Al (×2)", "AlH2*": "Al to 3 Al and 2 Cu; H to 1 Al (×2)", "N(CH3)3*": "N to 1 Al"}, "along_the_path": {"before": {"eV_against_the_top_on_the_structures_mesh": -0.67, "parting_Al1–N6_Å": 2.1, "bonded": "Al to 3 Al and 2 Cu; H to 1 Al (×2)"}, "top": {"eV_against_the_top_on_the_structures_mesh": 0.0, "parting_Al1–N6_Å": 3.18, "bonded": "Al to 3 Al and 2 Cu; H to 1 Al (×2)"}, "after": {"eV_against_the_top_on_the_structures_mesh": -0.18, "parting_Al1–N6_Å": 3.53, "bonded": "Al to 3 Al and 2 Cu; N to 1 Al; H to 1 Al (×2)"}}, "at_the_top": {"bonds_to_the_slab_Å": {"Al1–Cu(s)": [2.49, 2.81], "Al1–Al(s)": [2.67, 2.74, 2.94], "H15–Al(s)": [1.78], "H16–Al(s)": [1.75]}, "own_bonds_Å": {"C2–N6": 1.46, "N6–C7": 1.46, "N6–C11": 1.46, "Al1–H15": 1.73, "Al1–H16": 1.77}, "bader_charge_e": -0.54, "bader_charges_e": {"Al1": 1.17, "C2": 0.33, "N6": -0.97, "C7": 0.33, "C11": 0.33}, "work_function_eV": {"clean": 4.09, "with_it": 3.71}, "d_band_centre_of_the_bonded_atoms_when_clean_eV": -3.68, "largest_move_of_a_slab_atom_Å": 0.26, "wavenumbers_cm-1": "22i 39 45 63 102 106 131 199 233 253 271 282 377 413 418 534 627 815 1023 1024 1032 1039 1076 1080 1162 1165 1217 1253 1255 1328 1384 1390 1412 1422 1424 1427 1440 1448 1452 2825 2836 2845 2925 2960 2964 2985 3005 3006", "structure_Å": "Al1 0.00 0.00 1.55; C2 -1.54 1.99 4.09; H3 -1.95 2.24 5.09; H4 -1.42 2.91 3.51; H5 -0.54 1.54 4.23; N6 -2.40 1.06 3.36; C7 -2.54 -0.21 4.06; H8 -3.14 -0.90 3.46; H9 -3.03 -0.08 5.05; H10 -1.55 -0.66 4.23; C11 -3.70 1.66 3.11; H12 -3.58 2.60 2.55; H13 -4.25 1.87 4.06; H14 -4.32 0.97 2.51; H15 -0.91 -1.46 1.71; H16 1.47 -0.98 1.63; Cu(s) -0.11 -0.24 -1.24; Al(s) -1.52 1.56 -0.11; Al(s) 2.08 -0.67 0.02; Cu(s) 0.96 1.70 0.02; Al(s) -1.32 -2.23 0.16"}}, "run_times": ["a search for a fragment's poses with the learned potential PET-MAD (131 atoms): 1,453 s on 16 vCPUs (Intel Xeon).", "a search for a step's saddles with the learned potential PET-MAD (131 atoms): 1,732 s on 16 vCPUs (AMD EPYC).", "rev-vdW-DF2 search for a saddle and its ends in our DFT code, with the learned potential PET-MAD choosing the steps, 2 runs (131 atoms): 440 to 2,303 s each on 16 vCPUs (Intel Xeon).", "rev-vdW-DF2 relaxation of a slab in our DFT code (115 atoms): 109 s on 16 vCPUs (Intel Xeon).", "rev-vdW-DF2 single point on a slab in our DFT code, with a search for lower electronic states, 3 runs (115 to 131 atoms): 36 to 521 s each on 16 vCPUs (AMD EPYC).", "r²SCAN+rVV10 single point on a slab in our DFT code, with a search for lower electronic states, 2 runs (115 to 131 atoms): 228 to 316 s each on 16 vCPUs (AMD EPYC).", "optB88-vdW single point on a slab in our DFT code, with a search for lower electronic states, 2 runs (115 to 131 atoms): 135 to 233 s each on 16 vCPUs (AMD EPYC, Intel Xeon).", "RPBE single point on a slab in our DFT code, with a search for lower electronic states, 2 runs (115 to 131 atoms): 45 to 85 s each on 16 vCPUs (AMD EPYC).", "searches for saddles and their ends with a learned potential, and not DFT (131 atoms): 72 s on one shared H100.", "rev-vdW-DF2 force constants of an adsorbate by finite differences in our DFT code, 3 runs (131 atoms): 672 to 969 s each on 16 vCPUs (AMD EPYC, Intel Xeon)."]}